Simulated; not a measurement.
{"formula": "BaTe3S6", "space_group": "Cmc2_1", "property": "electric field gradients and quadrupole couplings", "method": {"name": "r²SCAN+rVV10", "program": "dft", "known_error": "In our tests on 74 crystals, 83 quadrupole couplings of various elements lay typically 10% from the measured ones, and within 25% four times in five, though small ones can be far off."}, "notes": ["The gradients are for atoms at rest. Vzz is the tensor's principal value of largest size. A coupling is the size of eQVzz/h, for the isotope's tabulated quadrupole moment Q (Stone, IAEA, INDC(NDS)-0833, 2021). A site's number counts its element's sites in the structure's order.", "Spin–orbit coupling is left out, which can move the gradients at and beside Te. In our tests it moved some heavy elements' by next to nothing, and Bi's in Bi₂Se₃ by over half.", "The remaining notes are on the crystal's structure and ground state.", "Without spin–orbit coupling, a narrow gap in r²SCAN+rVV10 of a compound of Sb, Te, Hg or Tl can be too wide as well as too narrow.", "With spin–orbit coupling a gap in r²SCAN+rVV10 is usually too narrow, so it needn't be nearer the real one than the gap without."], "structure": {"cell": {"a": 10.382, "b": 14.896, "c": 7.028}, "sites": [["Ba", "4a", 0, 0.2302, 0], ["Te", "4a", 0, 0.0494, 0.3922], ["Te", "8b", 0.1697, 0.4245, 0.6706], ["S", "4a", 0, 0.3191, 0.5324], ["S", "4a", 0, 0.4393, 0.9511], ["S", "8b", 0.1717, 0.0639, 0.85], ["S", "8b", 0.2163, 0.1906, 0.3269]], "relaxed_in": "r²SCAN+rVV10", "starting_structure": "a calculated one from the Alexandria database"}, "values": {"sites": {"Ba": {"Vzz_1e21_V_per_m2": 5.49, "asymmetry": 0.22, "isotope": "137Ba", "quadrupole_coupling_size_MHz": 31.3, "highest_NQR_line_MHz": 15.8}, "Te1": {"Vzz_1e21_V_per_m2": -117, "asymmetry": 0.17}, "Te2": {"Vzz_1e21_V_per_m2": -21.9, "asymmetry": 0.19}, "S1": {"Vzz_1e21_V_per_m2": -18.0, "asymmetry": 0.27, "Vzz_axis": "at 88° to its shortest bond (to Te)", "isotope": "33S", "quadrupole_coupling_size_MHz": 30.2, "highest_NQR_line_MHz": 15.3}, "S2": {"Vzz_1e21_V_per_m2": -12.7, "asymmetry": 0.01, "Vzz_axis": "at 89° to its shortest bond (to Te)", "isotope": "33S", "quadrupole_coupling_size_MHz": 21.3, "highest_NQR_line_MHz": 10.7}, "S3": {"Vzz_1e21_V_per_m2": 12.2, "asymmetry": 0.3, "Vzz_axis": "towards a neighbouring Te", "isotope": "33S", "quadrupole_coupling_size_MHz": 20.5, "highest_NQR_line_MHz": 10.4}, "S4": {"Vzz_1e21_V_per_m2": 19.0, "asymmetry": 0.3, "Vzz_axis": "towards a neighbouring Te", "isotope": "33S", "quadrupole_coupling_size_MHz": 31.9, "highest_NQR_line_MHz": 16.2}}}, "ground_state": {"method": "r²SCAN+rVV10", "program": "dft", "energy_above_hull_meV_per_atom": 67, "magnetic_order": "none"}, "notes_on_the_results": {"notes": ["By Löwdin's projections, S1's p orbital along the axis of Vzz holds 1.82 electrons, and the two across it 1.34 each on average; S2's p orbital along the axis of Vzz holds 1.76 electrons, and the two across it 1.45 each on average; S4's p orbital along the axis of Vzz holds 1.19 electrons, and the two across it 1.71 each on average. These counts move charge from anions to cations, so they compare only between sites with like neighbours, and to about 0.03 electron. In our tests such counts followed large changes of a gradient, but not always those of about 10%."]}, "run_times": {"this_property": ["r²SCAN+rVV10 single point with electric field gradients (20 atoms, 72 k-points): 18 s on 16 vCPUs (AMD EPYC).", "r²SCAN+rVV10 single point (20 atoms, 72 k-points): 22 s on 16 vCPUs (AMD EPYC).", "Together these used 11 vCPU-minutes."]}}